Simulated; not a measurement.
{"series": "Substitutional Cu at the 90° Shockley partial (single period) in diamond-cubic elements", "what_changes": "the host", "about": "These values are gathered from the members' own records, and the series may have further members that aren't given here. A pair of members is compared in the methods that have both. The methods disagree on it if two put it in opposite orders, each by more than any stated margin, and it's otherwise too close to tell if one is within that margin. Signs are counted likewise. A percentage is null where the mean size is within the margin. Agreement between methods doesn't show that they're right.", "quantities": [{"quantity": "the binding energy at the best place found, with the Fermi level at mid-gap unless a note says otherwise, in eV (positive for attraction)", "methods_and_checks": ["Plane-wave PAW DFT, on periodic arrays of dislocations 1 to 4 nm apart. r²SCAN relaxed the structures, and the other methods are single points. This kind of calculation missed its small check against measurements. In Si, r²SCAN binds neutral O 44% and neutral B 90% more strongly than measured, and neutral Au 53% more weakly, though measurements average over sites. A weaker check of sites, mostly against images of nitride alloys, passed with 9 of 10: in eight cases in GaN, AlN and diamond (four from one experiment) r²SCAN puts the solute on the observed side of the core, as its size alone would, and in GaN it picks the dislocation that gathers more Al, but not the one that gathers more Mg. Binding energies in other hosts, and the charge levels, are unchecked."], "members": [{"member": "Si", "note": "Its charge is −1 at the core and −1 in the perfect crystal. Its record lists doubts.", "r²SCAN": 1.58, "HSE06": 1.74, "dielectric-dependent r²SCAN hybrid": 1.66}, {"member": "Ge", "note": "Its charge is −1 at the core and −2 in the perfect crystal. Its record lists doubts.", "r²SCAN": 1.16, "HSE06": 1.33, "dielectric-dependent r²SCAN hybrid": 1.21}], "agreement": {"margin": 0.03, "all methods": {"on_each_member's_sign": {"agree": 2, "disagree": 0}, "on_each_pair's_order": {"agree": 1, "disagree": 0}}, "HSE06 against r²SCAN": {"on_each_member's_sign": {"agree": 2, "disagree": 0}, "on_each_pair's_order": {"agree": 1, "disagree": 0}, "mean_difference": 0.165, "mean_absolute_difference_as_percent_of_the_mean_size": 12.0, "mean_absolute_difference_in_changes_between_members_as_percent_of_their_mean_size": 2.4}, "dielectric-dependent r²SCAN hybrid against r²SCAN": {"on_each_member's_sign": {"agree": 2, "disagree": 0}, "on_each_pair's_order": {"agree": 1, "disagree": 0}, "mean_difference": 0.065, "mean_absolute_difference_as_percent_of_the_mean_size": 4.7, "mean_absolute_difference_in_changes_between_members_as_percent_of_their_mean_size": 7.1}}}]}